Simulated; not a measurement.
{"formula": "Ba8Au3", "space_group": "R-3", "property": "orbital make-up of the electronic states", "method": {"name": "r²SCAN, with Löwdin's projections of the states", "program": "our DFT code", "known_error": "In our tests on 61 crystals, our DFT code and VASP agreed within 0.05 eV on a centre and 1 point on a share nine times in ten, but another choice of orbitals often changes a share by 10 to 60% of itself, and typically moves a centre by 0.1 eV, or by 0.3 for an early metal's d and 0.7 for a metal's p."}, "notes": ["Our DFT code projects the states on free atoms' orbitals, made orthogonal by Löwdin's method, and our own script averages over energy, so counts and shares are approximate.", "A shell's centre is the mean energy of the middle 80% of its filled states, over all its element's atoms, and its marks are the means around their 10% and 90% points. Its count includes its share of the bonds, so a formally empty shell has one too.", "Energies are from the Fermi level, and states are counted down to −12 eV, or −17 for Ba 5p. A shell may have gaps between its marks, so its centre is a mean and needn't be a level. Weight in a distant band can pull a mark far out, and the centre too.", "Densities of states are of both spins, and are converged to about 5%, except beside narrow peaks and in dips. Those at the Fermi level are averaged over about 0.1 eV, so beside a steep edge they take in its tail.", "The rest of the states lies in shells that aren't named, such as most elements' outer s, or in no orbital, as between the atoms. Most metals' empty p shells aren't projected on, so their neighbours' counts and shares take in part of that weight.", "The empty d shell of Ba is projected on for the shares, and not for the counts.", "The d shell of Ba is wide enough to take in part of the neighbours' states, so its weight at the Fermi level can be too high.", "These states are calculated without spin–orbit coupling, which would split Au 5d and Ba 5p."], "structure": {"cell": {"a": 11.525, "c": 14.072}, "sites": [["Ba", "6c", 0, 0, 0.1648], ["Ba", "18f", 0.053, 0.2829, 0.612], ["Au", "9d", 0.5, 0, 0.5]], "relaxed_in": "r²SCAN", "starting_structure": "a calculated one from the Alexandria database"}, "values": {"filled_shells": {"Ba 5p": {"electrons_per_atom": 6.0, "centre_eV": -14.65, "lower_mark_eV": -14.9, "upper_mark_eV": -14.4}, "Au 5d": {"electrons_per_atom": 9.8, "centre_eV": -4.74, "lower_mark_eV": -4.9, "upper_mark_eV": -4.6}}, "states_at_the_fermi_level_per_eV_per_atom": 1.04, "mean_states_per_eV_per_atom_in_ranges_from_the_fermi_level": {"−1.5 to 0 eV": 0.76, "−0.3 to 0 eV": 0.93, "0 to 0.3 eV": 1.11, "0 to 1.5 eV": 1.52}, "shares_at_the_fermi_level_percent": {"Ba 5d": 78, "Au 5d": 1, "the rest": 21}, "states_at_the_fermi_level_per_eV_per_atom_of_its_element": {"Ba 5d": 1.12, "Au 5d": 0.036}}, "ground_state": {"method": "r²SCAN", "program": "our DFT code", "energy_above_hull_meV_per_atom": 41, "magnetic_order": "none"}, "notes_on_the_results": {"notes": ["Within 1.5 eV of the Fermi level the density of states, per eV and atom and averaged over about 0.1 eV, is highest (2.24) at +0.60 eV. Within 1.5 eV of the Fermi level it is lowest (0.26) at −1.25 eV."]}, "run_times": {"this_property": ["Our DFT code, r²SCAN single point with density of states, 2 runs (11 atoms, 5×5×5 k-mesh, 8×8×8 k-mesh for the density of states): 36 to 42 s each on 16 vCPUs (AMD EPYC).", "Of these, the runs added for the analysis of the shells (methods run: r²SCAN) used 9.6 vCPU-minutes.", "Of these, the runs added for the analysis of the Fermi level (methods run: r²SCAN) used 11 vCPU-minutes.", "A calculation may also rest on runs that weren't added for it."]}}